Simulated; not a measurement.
{"formula": "Cs3LiPu2S6", "space_group": "C2/m", "property": "refractive index and optical absorption", "method": {"name": "r²SCAN+rVV10 by independent particles, moved to HSE06's gap, without excitons, local fields, phonons or spin–orbit coupling", "program": "dft", "known_error": "We have no test on magnets, and in our tests on 54 other crystals with direct gaps over 1.2 eV, it missed the refractive index measured below the gap by 3% on average."}, "notes": ["Spin–orbit coupling, which is left out, splits a partly filled f shell, and may change the gap and this spectrum markedly.", "The onsets share the error of HSE06's gap. We have no test on such magnets, and in our tests on four magnetic dioxides of actinides HSE06 missed the measured gap by 0.3 eV on average.", "The remaining notes are on the crystal's structure and ground state.", "A partly filled 5f shell has several states in r²SCAN, and a calculation can end in one that is up to 0.1 eV per atom above the lowest, with another gap and another ranking of the magnetic orders.", "r²SCAN puts the filled 5f levels of plutonium too high and the empty ones too low, so the real gap may be much wider than r²SCAN's.", "With spin–orbit coupling a gap in r²SCAN+rVV10 is usually too narrow, so it needn't be nearer the real one than the gap without.", "r²SCAN+rVV10 can choose the wrong magnetic order, or give one to a crystal that really has none."], "caution": "Some of these results are doubtful; see the notes after them.", "values": {"refractive_index_at_long_wavelengths": 2.3, "electronic_permittivity": 5.31, "refractive_index_at_589_nm": 2.68, "refractive_index_at_589_nm_by_polarisation": {"nearly perpendicular to the ab plane": 2.31, "at 32° from b": 2.71, "at 32° from a": 3.0}, "birefringence_at_long_wavelengths": 0.266, "birefringence_at_589_nm": 0.694, "abbe_number": null, "onset_of_direct_absorption_at_1_per_μm_eV": 1.92, "onset_above_band_gap_eV": 0.18, "onset_of_direct_absorption_at_10_per_μm_eV": 2.07, "direct_absorption_at_589_nm_per_μm": 11, "efficiency_of_an_ideal_solar_cell_0.5_μm_thick_by_direct_absorption_percent": 22.0}, "structure": {"cell": {"a": 7.011, "b": 12.291, "c": 8.286, "beta": 106.42}, "sites": [["Cs", "2a", 0, 0, 0], ["Cs", "4g", 0, 0.3429, 0], ["Li", "2d", 0, 0.5, 0.5], ["Pu", "4h", 0, 0.1669, 0.5], ["S", "4i", 0.2112, 0, 0.6755], ["S", "8j", 0.2363, 0.3235, 0.6835]], "relaxed_in": "r²SCAN+rVV10", "starting_structure": "a calculated one from the Alexandria database"}, "ground_state": {"method": "r²SCAN+rVV10", "program": "dft", "energy_above_hull_meV_per_atom": 29, "magnetic_order": "ferromagnetic", "kind_of_order_is_decided_in_this_method": false}, "notes_on_the_results": {"notes": ["Every transition is moved up by 1.19 eV, which makes the least direct gap 1.83 eV, as in HSE06. The band gap in HSE06 is 1.73 eV, and without phonons nothing is absorbed between the two.", "The transition across r²SCAN+rVV10's least direct gap, at Γ, is forbidden or nearly so: its Kane energy 2|p|²/m is under 0.01 eV. No transition at that point up to 3.0 eV higher has a mean Kane energy of 1 eV.", "Some polarisation reaches 1 per μm at 1.90 eV, and at 2.07 eV all of them do, a spread of 0.17 eV. The first polarisation lies at 33° from a and the last nearly perpendicular to the ab plane, 88° apart.", "Up to 9 eV, the mean ε₂, smoothed by 0.1 eV, has peaks of 2.3 at 2.2 eV, 2.6 at 3.1 eV, 5.0 at 5.1 eV and 3.7 at 6.3 eV.", "Light of 589 nm lies above the direct gap, so the index there is the real part of a complex one, which we haven't tested and which can change fast with the wavelength. The mean index doesn't rise from 656 nm to 486, where it is 2.71 and 2.47, so it has no Abbe number.", "Sunlight (AM1.5G) offers 21.5 mA/cm² above the band gap of 1.73 eV, of which a film 500 nm thick on a mirror, with no reflection at its front, absorbs 16.7 by direct transitions. With only the radiative loss of a perfect absorber with that gap, a film's efficiency would be 22.0%. That is as uncertain as the absorption near the edge.", "The shift exceeds the gap that it corrects, so the strength of the absorption near the edge is uncertain. Where that absorption is strong, the index is uncertain too, even at long wavelengths. In a magnet one shift for all transitions is crude, and those within an ion's own shell, which colour many such crystals, are missing. Its magnetic order, with its orbitals, has less symmetry than the given structure, and so adds to any difference between polarisations. Domains, or warmth, would average that part out. With Pu, spin–orbit coupling could lower the edge by anything from almost nothing to about 1.2 eV, and no value from this spectrum is corrected for that. If p, d or f levels of Pu form a band edge, spin–orbit coupling mixes them, which can brighten a weak or forbidden transition, though not one that parity forbids, and can shrink the spread between polarisations. r²SCAN+rVV10 misplaces the f levels of Pu, so the transitions from or to them are unreliable.", "The remaining notes are on the crystal's structure and ground state.", "The ground state's moments on plutonium are the spins alone, without the orbital moments that spin–orbit coupling brings. The real moments on plutonium, and their order, may be quite different, or they may vanish.", "The magnetic order is undecided, since an order that lay near or below parallel spins in rougher runs has no final run on this structure.", "A distortion to a lower symmetry strains the crystal by up to 0.8% and shifts atoms by up to 0.01 Å, which is averaged out in the structure that is given."]}, "run_times": {"this_property": ["HSE06 single point with band energies, 2 runs (12 atoms, 3×3×3 k-mesh, bands at 7 k-points, spin-polarised): 15 to 29 min each on 16 vCPUs (Intel Xeon).", "PBEsol+U single point, 2 runs (12 atoms, 8 k-points, spin-polarised): 18 s to 3.4 min each on 4 vCPUs (Intel Xeon).", "PBEsol+U search for the lowest filling of the orbitals (12 atoms, 8 k-points, spin-polarised, light settings): 3.8 min on 4 vCPUs (Intel Xeon).", "r²SCAN+rVV10 single point with independent-particle optics, 2 runs (12 atoms, 140 k-points, spin-polarised): 4.0 min (1 k-point for the optics, 44 empty bands) and 20 min (85 empty bands, k·p interpolation between the k-points) on 16 vCPUs (Intel Xeon).", "Together these used 19 vCPU-hours."]}}